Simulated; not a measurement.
{"formula": "Cs3CeCu2Cl9", "space_group": "P-3m1", "property": "magnetic ground state among collinear orders", "method": {"name": "r²SCAN+rVV10", "program": "dft", "known_error": "On compounds of Ce, Yb and the actinides in our tests, it told rightly whether a magnet has a net moment or is an antiferromagnet in 29 of 41, and gave moments to 30 of 43 that have no magnetic order. Its competing phases and elements may have used any of our builds. Put on one zero, their energies agreed within 0.13 meV per atom in nine of ten, but about one magnetic run in fifty ended in another state."}, "notes": ["The moments are spins alone, and a site's is that within a sphere whose radius is about 0.4 of its atom's shortest bond.", "A label such as Cl1 counts that element's sites, in the structure's order.", "r²SCAN leaves the 4f electron of trivalent Ce at the Fermi level, which can make an insulator a metal. A partly filled 4f shell has several states in r²SCAN, and a calculation can end in one that is up to 0.1 eV per atom above the lowest. r²SCAN binds monovalent Cu in halides too weakly against divalent Cu and the metal, by 0.3 to 0.5 eV for each Cu atom in our tests against measurement. So it makes the real CuCl, CuBr and CuI unstable, and halides with less Cu too stable.", "Without a U, r²SCAN+rVV10 can turn an insulating oxide or halide with moments into a metal.", "r²SCAN+rVV10 can give a metal moments that are too large, or that the real one lacks, and can choose the wrong order.", "The moment on Ce is the spin alone, without the orbital moment, which opposes the spin and is usually larger."], "caution": "Some of these results are doubtful; see the notes after them.", "structure": {"cell": {"a": 7.25, "c": 8.96}, "sites": [["Cs", "1a", 0, 0, 0], ["Cs", "2d", "1/3", "2/3", 0.3187], ["Ce", "1b", 0, 0, 0.5], ["Cu", "2d", "1/3", "2/3", 0.8694], ["Cl", "3e", 0.5, 0, 0], ["Cl", "6i", 0.1748, 0.8252, 0.6757]], "relaxed_in": "r²SCAN+rVV10", "starting_structure": "a calculated one from the Alexandria database"}, "values": {"magnetic_order": "ferromagnetic", "kind_of_order_is_decided_in_this_method": false, "net_moment_μB_per_formula_unit": 1.58, "magnetisation_T": 0.045, "site_moments_μB": {"Ce": 0.82, "Cu": 0.29, "Cl1": 0.05}, "spin_polarisation_at_fermi_level_percent": -3, "list_of_orders": [{"order": "parallel spins", "energy_meV_per_magnetic_atom": 0}, {"order": "Ce opposed to Cu (spins opposed in none of the Cu–Cu pairs at 4.80 Å, none at 7.25 Å and all of the Ce–Cu pairs at 5.34 Å)", "energy_meV_per_magnetic_atom": 2.9}, {"order": "spins opposed in 1/3 of the Cu–Cu pairs at 4.80 Å, 1/3 at 7.25 Å and 1/3 of the Ce–Cu pairs at 5.34 Å", "energy_meV_per_magnetic_atom": 33}]}, "ground_state": {"method": "r²SCAN+rVV10", "program": "dft", "energy_above_hull_meV_per_atom": 10}, "notes_on_the_results": {"notes": ["By their coarse meshes of k-points, the list's energies can be several meV off.", "The polarisation is averaged over about 0.1 eV, and is negative since it favours the minority spin.", "The crystal's relaxation moved far from the starting structure.", "The magnetic order is undecided, since the lowest states are too close to rank with confidence. One of them has opposed spins and no net moment, and the values are for another. The pairs of Cu spins that Cl bridges at over 140° are Cu–Cl–Cu at 4.80 Å (180°).", "This is the lowest state found from 18 collinear starts. The list's distances and energies, per Ce, are from rougher runs with fewer k-points, on the structure relaxed from parallel spins. With the full k-points, and relaxed only where that promised a gain, the best other state lies 2.7 meV per Ce higher. The list leaves out further states, from +38 up.", "The ground state's Fermi level lies about 0.1 eV below a gap of about 0.9 eV, with 1 hole between them for every 15 atoms. The majority spin has a gap of 1.00 eV, with the Fermi level within 0.05 eV of its lower edge."]}}